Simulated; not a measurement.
{"formula": "CaYCu2Si2", "space_group": "P-3m1", "property": "relaxed structure and formation energy", "method": {"name": "r²SCAN", "program": "dft", "known_error": "On alloys and other crystals with few anions or none in our tests, it missed measured formation enthalpies by 0.05 eV per atom and volumes by 1.5% on average. Its competing phases and elements may have used any of our builds. Put on one zero, their energies agreed within 0.13 meV per atom in nine of ten, but about one magnetic run in fifty ended in another state."}, "notes": ["A learned potential took the relaxation's first steps, and DFT finished it. No distortion of lower symmetry was looked for, except any that an order of spins or orbitals brings, so the crystal may be unstable against one.", "The hull is built from a list of measured and predicted phases of these elements, in the same method. Most of those were relaxed by a learned potential and then loosely by DFT, which in a few left the potential's cell as it was.", "In our tests the cohesive energies of 22 transition metals missed by 0.4 eV per atom on average, and a compound carries its elements' errors in proportion.", "The states at the Fermi level are averaged over about 0.1 eV.", "The formation energy is relative to fcc Ca, hcp Y (ferromagnetic in r²SCAN, unlike the real metal; the moments lower that metal by about 40 meV per Y atom), fcc Cu and diamond Si.", "Our list of phases has no other structure of this formula, so none was compared."], "values": {"formation_energy_eV_per_atom": -0.596, "energy_above_hull_meV_per_atom": 0, "cohesive_energy_eV_per_atom": 4.48, "band_gap_eV": 0.0, "states_at_fermi_level_per_eV_per_atom": 0.25, "unenhanced_sommerfeld_coefficient_mJ_per_K2_per_mol_of_atoms": 0.6, "density_g_per_cm3": 4.46, "volume_Å3_per_atom": 19.38, "magnetic_order": "none", "dimensions_of_bonding": 3, "is_polar": false, "nearest_neighbours_Å": {"Cu–Si": 2.34, "Y–Si": 3.05, "Ca–Cu": 3.15}, "neighbours": {"Ca": "6 Cu at 3.15 Å and 6 Si at 3.17 Å", "Y": "6 Si at 3.05 Å and 6 Cu at 3.06 Å", "Cu": "3 Si at 2.34 Å, 3 Y at 3.06 Å and 3 Ca at 3.15 Å", "Si": "3 Cu at 2.34 Å, 3 Y at 3.05 Å and 3 Ca at 3.17 Å"}, "lowest_mixture_of_other_formulas": [{"formula": "YCu2Si2", "space_group": "I4/mmm", "share_of_atoms": 0.455, "formation_energy_eV_per_atom": -0.632, "structure_is_from": "the Materials Project"}, {"formula": "Ca2Si", "space_group": "Pnma", "share_of_atoms": 0.227, "formation_energy_eV_per_atom": -0.544, "structure_is_from": "the Materials Project"}, {"formula": "YCuSi", "space_group": "P6_3/mmc", "share_of_atoms": 0.227, "formation_energy_eV_per_atom": -0.736, "structure_is_from": "the Materials Project"}, {"formula": "CaCu5", "space_group": "P6/mmm", "share_of_atoms": 0.091, "formation_energy_eV_per_atom": -0.115, "structure_is_from": "the Materials Project"}], "energy_above_that_mixture_meV_per_atom": -7}, "structure": {"cell": {"a": 4.049, "c": 8.193}, "sites": [["Ca", "1a", 0, 0, 0], ["Y", "1b", 0, 0, 0.5], ["Cu", "2d", "1/3", "2/3", 0.2584], ["Si", "2d", "1/3", "2/3", 0.7394]], "relaxed_in": "r²SCAN", "before_relaxation": {"source": "a calculated one from the Alexandria database", "space_group": "P-3m1", "cell": {"a": 4.096, "c": 8.059}, "sites": [["Ca", "1a", 0, 0, 0], ["Y", "1b", 0, 0, 0.5], ["Cu", "2d", "1/3", "2/3", 0.2574], ["Si", "2d", "1/3", "2/3", 0.7379]]}}, "notes_on_the_results": {"notes": ["The relaxed crystal is itself among the listed phases, one from Alexandria.", "No lower state came from starting with parallel spins."]}, "run_times": {"relaxation_and_ground_state": ["The learned potential PET-MAD, first guess at the structure, which DFT may not use (6 atoms): 11 s on 4 vCPUs (AMD EPYC).", "r²SCAN single point, 5 runs (6 atoms): from 6 s (375 k-points, light settings) to 12 s (375 k-points, spin-polarised, light settings) on 4 vCPUs (AMD EPYC), summing to 45 s.", "r²SCAN relaxation (6 atoms, 405 k-points, 7 steps): 19 s on 4 vCPUs (AMD EPYC).", "r²SCAN single point with band energies (6 atoms, 450 k-points, bands at 202 k-points): 19 s on 4 vCPUs (AMD EPYC).", "Together these used 6.3 vCPU-minutes."]}}